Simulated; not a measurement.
{"formula": "Sr3InP3", "space_group": "Pnma", "property": "infrared spectrum", "method": {"name": "r²SCAN+rVV10, from the harmonic vibrations at Γ and the Born charges, with the response to a field in r²SCAN", "program": "dft", "known_error": "In our tests of r²SCAN on 200 measured infrared and Raman lines of 41 crystals, half of the frequencies were within 1.6% and nine in ten within 7%, soft ones worst, but no intensity was compared with a measurement."}, "notes": ["By symmetry, the optical modes are 14Ag + 7B1g + 14B2g + 7B3g, seen in Raman spectra alone; 13B1u + 6B2u + 13B3u, seen in infrared spectra alone; and 7Au, seen in neither.", "Only a few kinds of bond are examined in naming a mode's motion, so it may also stretch others.", "The lines are at their harmonic, transverse frequencies. Stability away from Γ wasn't calculated. Intensities are areas, averaged over directions and for a mole of the formula as it's written. A relative one has the largest as 100, and is null where symmetry forbids the line. Brackets give the direction of the field that is absorbed. Only the main shares of the kinetic energy are given."], "caution": "Some of these results are doubtful; see the notes after them.", "structure": {"cell": {"a": 12.818, "b": 4.324, "c": 13.825}, "sites": [["Sr", "4c", 0.0737, 0.25, 0.1045], ["Sr", "4c", 0.2742, 0.25, 0.2935], ["Sr", "4c", 0.3562, 0.25, 0.003], ["In", "4c", 0.0526, 0.25, 0.7018], ["P", "4c", 0.0467, 0.25, 0.3564], ["P", "4c", 0.0952, 0.25, 0.885], ["P", "4c", 0.2416, 0.25, 0.6281]], "relaxed_in": "r²SCAN+rVV10", "starting_structure": "a measured one from the Crystallography Open Database"}, "values": {"infrared_active_lines": 32, "strongest_line_cm-1": 222, "its_intensity_km_per_mol": 658, "total_intensity_km_per_mol": 3420, "highest_polar_longitudinal_frequency_cm-1": 317, "lines": [{"frequency_cm-1": 45, "symmetry": "Ag", "relative_intensity": null, "raman_active": true, "kinetic_energy": "Sr 58%, In 24%, P 18%"}, {"frequency_cm-1": 50, "symmetry": "Au", "relative_intensity": null, "raman_active": false, "kinetic_energy": "Sr 56%, In 29%"}, {"frequency_cm-1": 50, "symmetry": "B3u (∥ a)", "relative_intensity": 2, "raman_active": false, "kinetic_energy": "Sr 83%"}, {"frequency_cm-1": 55, "symmetry": "B1g", "relative_intensity": null, "raman_active": true, "kinetic_energy": "Sr 52%, In 30%, P 17%"}, {"frequency_cm-1": 57, "symmetry": "B3g", "relative_intensity": null, "raman_active": true, "kinetic_energy": "Sr 57%, In 29%"}, {"frequency_cm-1": 58, "symmetry": "B1u (∥ c)", "relative_intensity": 0, "raman_active": false, "kinetic_energy": "Sr 91%"}, {"frequency_cm-1": 61, "symmetry": "B3u (∥ a)", "relative_intensity": 0, "raman_active": false, "kinetic_energy": "Sr 44%, In 38%, P 19%"}, {"frequency_cm-1": 62, "symmetry": "B2g", "relative_intensity": null, "raman_active": true, "kinetic_energy": "Sr 72%, P 19%"}, {"frequency_cm-1": 72, "symmetry": "Au", "relative_intensity": null, "raman_active": false, "kinetic_energy": "Sr 79%"}, {"frequency_cm-1": 72, "symmetry": "Ag", "relative_intensity": null, "raman_active": true, "kinetic_energy": "Sr 71%, In 19%"}, {"frequency_cm-1": 74, "symmetry": "B1u (∥ c)", "relative_intensity": 3, "raman_active": false, "kinetic_energy": "Sr 50%, In 37%"}, {"frequency_cm-1": 80, "symmetry": "B2g", "relative_intensity": null, "raman_active": true, "kinetic_energy": "In 56%, Sr 30%"}, {"frequency_cm-1": 82, "symmetry": "B2u (∥ b)", "relative_intensity": 0, "raman_active": false, "kinetic_energy": "Sr 89%"}, {"frequency_cm-1": 85, "symmetry": "B3g", "relative_intensity": null, "raman_active": true, "kinetic_energy": "Sr 88%"}, {"frequency_cm-1": 89, "symmetry": "B2g", "relative_intensity": null, "raman_active": true, "kinetic_energy": "Sr 57%, In 32%"}, {"frequency_cm-1": 90, "symmetry": "Ag", "relative_intensity": null, "raman_active": true, "kinetic_energy": "Sr 44%, In 39%, P 16%"}, {"frequency_cm-1": 92, "symmetry": "B1g", "relative_intensity": null, "raman_active": true, "kinetic_energy": "Sr 93%"}, {"frequency_cm-1": 94, "symmetry": "B3u (∥ a)", "relative_intensity": 3, "raman_active": false, "kinetic_energy": "Sr 65%, In 23%"}, {"frequency_cm-1": 94, "symmetry": "B1g", "relative_intensity": null, "raman_active": true, "kinetic_energy": "Sr 62%, In 31%"}, {"frequency_cm-1": 95, "symmetry": "Ag", "relative_intensity": null, "raman_active": true, "kinetic_energy": "Sr 49%, In 44%"}, {"frequency_cm-1": 95, "symmetry": "B1u (∥ c)", "relative_intensity": 5, "raman_active": false, "kinetic_energy": "Sr 68%, P 21%"}, {"frequency_cm-1": 97, "symmetry": "B3g", "relative_intensity": null, "raman_active": true, "kinetic_energy": "Sr 49%, In 41%"}, {"frequency_cm-1": 99, "symmetry": "Au", "relative_intensity": null, "raman_active": false, "kinetic_energy": "Sr 83%, In 16%"}, {"frequency_cm-1": 100, "symmetry": "B1u (∥ c)", "relative_intensity": 0, "raman_active": false, "kinetic_energy": "Sr 55%, In 42%"}, {"frequency_cm-1": 103, "symmetry": "Ag", "relative_intensity": null, "raman_active": true, "kinetic_energy": "Sr 87%"}, {"frequency_cm-1": 103, "symmetry": "B2u (∥ b)", "relative_intensity": 1, "raman_active": false, "kinetic_energy": "Sr 66%, In 30%"}, {"frequency_cm-1": 108, "symmetry": "B3u (∥ a)", "relative_intensity": 2, "raman_active": false, "kinetic_energy": "Sr 74%, In 18%"}, {"frequency_cm-1": 109, "symmetry": "B2g", "relative_intensity": null, "raman_active": true, "kinetic_energy": "Sr 66%, In 26%"}, {"frequency_cm-1": 113, "symmetry": "B2g", "relative_intensity": null, "raman_active": true, "kinetic_energy": "Sr 75%, In 19%"}, {"frequency_cm-1": 115, "symmetry": "B2u (∥ b)", "relative_intensity": 0, "raman_active": false, "kinetic_energy": "Sr 65%, In 25%"}, {"frequency_cm-1": 115, "symmetry": "Au", "relative_intensity": null, "raman_active": false, "kinetic_energy": "Sr 57%, In 31%"}, {"frequency_cm-1": 116, "symmetry": "B1g", "relative_intensity": null, "raman_active": true, "kinetic_energy": "Sr 68%, In 24%"}, {"frequency_cm-1": 117, "symmetry": "B3g", "relative_intensity": null, "raman_active": true, "kinetic_energy": "Sr 82%"}, {"frequency_cm-1": 118, "symmetry": "Ag", "relative_intensity": null, "raman_active": true, "kinetic_energy": "Sr 83%"}, {"frequency_cm-1": 120, "symmetry": "B2g", "relative_intensity": null, "raman_active": true, "kinetic_energy": "Sr 77%, In 18%"}, {"frequency_cm-1": 123, "symmetry": "B3u (∥ a)", "relative_intensity": 0, "raman_active": false, "kinetic_energy": "Sr 66%, In 30%"}, {"frequency_cm-1": 125, "symmetry": "B1u (∥ c)", "relative_intensity": 0, "raman_active": false, "kinetic_energy": "Sr 63%, In 29%"}, {"frequency_cm-1": 128, "symmetry": "B2g", "relative_intensity": null, "raman_active": true, "kinetic_energy": "Sr 89%"}, {"frequency_cm-1": 138, "symmetry": "B3u (∥ a)", "relative_intensity": 7, "raman_active": false, "kinetic_energy": "Sr 65%, In 19%, P 16%"}, {"frequency_cm-1": 141, "symmetry": "B2g", "relative_intensity": null, "raman_active": true, "kinetic_energy": "Sr 81%"}, {"frequency_cm-1": 141, "symmetry": "B1u (∥ c)", "relative_intensity": 26, "raman_active": false, "kinetic_energy": "Sr 81%"}, {"frequency_cm-1": 144, "symmetry": "Ag", "relative_intensity": null, "raman_active": true, "kinetic_energy": "Sr 68%, P 20%"}, {"frequency_cm-1": 152, "symmetry": "B3u (∥ a)", "relative_intensity": 2, "raman_active": false, "kinetic_energy": "Sr 83%"}, {"frequency_cm-1": 154, "symmetry": "Ag", "relative_intensity": null, "raman_active": true, "kinetic_energy": "Sr 91%"}, {"frequency_cm-1": 155, "symmetry": "B1u (∥ c)", "relative_intensity": 0, "raman_active": false, "kinetic_energy": "Sr 89%"}, {"frequency_cm-1": 181, "symmetry": "B1u (∥ c)", "relative_intensity": 29, "raman_active": false, "kinetic_energy": "P 79%"}, {"frequency_cm-1": 186, "symmetry": "Ag", "relative_intensity": null, "raman_active": true, "kinetic_energy": "P 69%, Sr 23%"}, {"frequency_cm-1": 187, "symmetry": "B2g", "relative_intensity": null, "raman_active": true, "kinetic_energy": "P 80%"}, {"frequency_cm-1": 188, "symmetry": "B3u (∥ a)", "relative_intensity": 2, "raman_active": false, "kinetic_energy": "P 64%, Sr 25%"}, {"frequency_cm-1": 205, "symmetry": "B1u (∥ c)", "relative_intensity": 41, "raman_active": false, "kinetic_energy": "P 83%, Sr 15%"}, {"frequency_cm-1": 209, "symmetry": "B2u (∥ b)", "relative_intensity": 45, "raman_active": false, "kinetic_energy": "P 93%"}, {"frequency_cm-1": 209, "symmetry": "Au", "relative_intensity": null, "raman_active": false, "kinetic_energy": "P 91%"}, {"frequency_cm-1": 210, "symmetry": "B1g", "relative_intensity": null, "raman_active": true, "kinetic_energy": "P 93%"}, {"frequency_cm-1": 210, "symmetry": "B3g", "relative_intensity": null, "raman_active": true, "kinetic_energy": "P 91%"}, {"frequency_cm-1": 214, "symmetry": "B3u (∥ a)", "relative_intensity": 14, "raman_active": false, "kinetic_energy": "P 80%, Sr 19%"}, {"frequency_cm-1": 215, "symmetry": "Au", "relative_intensity": null, "raman_active": false, "kinetic_energy": "P 85%"}, {"frequency_cm-1": 216, "symmetry": "B2u (∥ b)", "relative_intensity": 99, "raman_active": false, "kinetic_energy": "P 83%, Sr 17%"}, {"frequency_cm-1": 216, "symmetry": "B2g", "relative_intensity": null, "raman_active": true, "kinetic_energy": "P 88%"}, {"frequency_cm-1": 217, "symmetry": "B3g", "relative_intensity": null, "raman_active": true, "kinetic_energy": "P 85%"}, {"frequency_cm-1": 218, "symmetry": "Ag", "relative_intensity": null, "raman_active": true, "kinetic_energy": "P 86%"}, {"frequency_cm-1": 218, "symmetry": "B1g", "relative_intensity": null, "raman_active": true, "kinetic_energy": "P 82%, Sr 17%"}, {"frequency_cm-1": 222, "symmetry": "B3u (∥ a)", "relative_intensity": 100, "raman_active": false, "kinetic_energy": "P 78%"}, {"frequency_cm-1": 227, "symmetry": "Ag", "relative_intensity": null, "raman_active": true, "kinetic_energy": "P 85%"}, {"frequency_cm-1": 231, "symmetry": "B1u (∥ c)", "relative_intensity": 16, "raman_active": false, "kinetic_energy": "P 86%"}, {"frequency_cm-1": 242, "symmetry": "B2u (∥ b)", "relative_intensity": 46, "raman_active": false, "kinetic_energy": "P 86%", "motion": "stretches In–P"}, {"frequency_cm-1": 243, "symmetry": "Au", "relative_intensity": null, "raman_active": false, "kinetic_energy": "P 85%", "motion": "stretches In–P"}, {"frequency_cm-1": 243, "symmetry": "B2g", "relative_intensity": null, "raman_active": true, "kinetic_energy": "P 84%"}, {"frequency_cm-1": 243, "symmetry": "B1g", "relative_intensity": null, "raman_active": true, "kinetic_energy": "P 86%", "motion": "stretches In–P"}, {"frequency_cm-1": 244, "symmetry": "B3g", "relative_intensity": null, "raman_active": true, "kinetic_energy": "P 85%", "motion": "stretches In–P"}, {"frequency_cm-1": 253, "symmetry": "Ag", "relative_intensity": null, "raman_active": true, "kinetic_energy": "P 87%", "motion": "stretches In–P"}, {"frequency_cm-1": 262, "symmetry": "B1u (∥ c)", "relative_intensity": 25, "raman_active": false, "kinetic_energy": "P 87%", "motion": "stretches In–P"}, {"frequency_cm-1": 266, "symmetry": "Ag", "relative_intensity": null, "raman_active": true, "kinetic_energy": "P 92%", "motion": "stretches In–P"}, {"frequency_cm-1": 269, "symmetry": "B3u (∥ a)", "relative_intensity": 20, "raman_active": false, "kinetic_energy": "P 88%", "motion": "stretches In–P"}, {"frequency_cm-1": 272, "symmetry": "B2g", "relative_intensity": null, "raman_active": true, "kinetic_energy": "P 79%, In 17%", "motion": "stretches In–P"}, {"frequency_cm-1": 274, "symmetry": "B3u (∥ a)", "relative_intensity": 6, "raman_active": false, "kinetic_energy": "P 95%", "motion": "stretches In–P"}, {"frequency_cm-1": 289, "symmetry": "B2g", "relative_intensity": null, "raman_active": true, "kinetic_energy": "P 92%", "motion": "stretches In–P"}, {"frequency_cm-1": 289, "symmetry": "B1u (∥ c)", "relative_intensity": 8, "raman_active": false, "kinetic_energy": "P 81%", "motion": "stretches In–P"}, {"frequency_cm-1": 299, "symmetry": "B1u (∥ c)", "relative_intensity": 16, "raman_active": false, "kinetic_energy": "P 96%", "motion": "stretches In–P"}, {"frequency_cm-1": 306, "symmetry": "B3u (∥ a)", "relative_intensity": 1, "raman_active": false, "kinetic_energy": "P 90%", "motion": "stretches In–P"}, {"frequency_cm-1": 307, "symmetry": "Ag", "relative_intensity": null, "raman_active": true, "kinetic_energy": "P 92%", "motion": "stretches In–P"}, {"frequency_cm-1": 314, "symmetry": "B2g", "relative_intensity": null, "raman_active": true, "kinetic_energy": "P 89%", "motion": "stretches In–P"}]}, "ground_state": {"method": "r²SCAN+rVV10", "program": "dft", "energy_above_hull_meV_per_atom": 0, "magnetic_order": "none"}, "notes_on_the_results": {"notes": ["The second strongest line, at 216 cm⁻¹, is 99% as strong as the strongest, so a small error could make them change places.", "The Born charges, as means over directions and each element's atoms, are 2.33 for Sr, 2.21 for In and −3.07 for P. A line's dipole needn't follow from the mean Born charges, since their principal values run from 1.77 to 3.04 for Sr, from 1.79 to 2.74 for In and from −3.84 to −2.56 for P.", "The remaining notes are on the crystal's structure and ground state.", "Learned potentials relaxed some other structures of this formula and put them higher, and DFT didn't calculate them, so one may still be lower.", "At its size, the gap in r²SCAN+rVV10 is typically 20 to 40% too narrow, by our tests, and can be under half the real one."]}, "run_times": {"this_property": ["r²SCAN+rVV10 finite-difference Γ-point phonons with their ground state (28 atoms, 32 k-points): 6.5 min on 16 vCPUs (AMD EPYC).", "r²SCAN DFPT permittivity and Born charges with their ground state (28 atoms, 32 k-points, 108-point k-mesh for the density and further k-points of its own for the field's response): 5.7 min on 16 vCPUs (AMD EPYC).", "Together these used 3.3 vCPU-hours."]}}